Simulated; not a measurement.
{"formula": "Y2ZnIn2", "space_group": "Amm2", "property": "relaxed structure and formation energy", "method": {"name": "r²SCAN", "program": "dft", "known_error": "On alloys and other crystals with few anions or none in our tests, it missed measured formation enthalpies by 0.05 eV per atom and volumes by 1.5% on average. Its competing phases and elements may have used any of our builds. Put on one zero, their energies agreed within 0.13 meV per atom in nine of ten, but about one magnetic run in fifty ended in another state."}, "notes": ["A learned potential took the relaxation's first steps, and DFT finished it. No distortion of lower symmetry was looked for, except any that an order of spins or orbitals brings, so the crystal may be unstable against one.", "The hull is built from a list of measured and predicted phases of these elements, in the same method. Most of those were relaxed by a learned potential and then loosely by DFT, which in a few left the potential's cell as it was.", "In our tests the cohesive energies of 22 transition metals missed by 0.4 eV per atom on average, and a compound carries its elements' errors in proportion.", "The states at the Fermi level are averaged over about 0.1 eV.", "A label such as Y1 counts that element's sites, in the structure's order.", "The formation energy is relative to hcp Y (ferromagnetic in r²SCAN, unlike the real metal; the moments lower that metal by about 40 meV per Y atom), hcp Zn and tetragonal In.", "Our list of phases has no other structure of this formula, so none was compared."], "caution": "Some of these results are doubtful; see the notes after them.", "values": {"formation_energy_eV_per_atom": -0.546, "energy_above_hull_meV_per_atom": 58, "cohesive_energy_eV_per_atom": 3.45, "band_gap_eV": 0.0, "states_at_fermi_level_per_eV_per_atom": 0.62, "unenhanced_sommerfeld_coefficient_mJ_per_K2_per_mol_of_atoms": 1.45, "density_g_per_cm3": 6.53, "volume_Å3_per_atom": 24.06, "magnetic_order": "ferromagnetic", "kind_of_order_is_decided_in_this_method": false, "net_moment_μB_per_formula_unit": 0.53, "dimensions_of_bonding": 3, "is_polar": true, "nearest_neighbours_Å": {"Zn–In": 2.71, "Y–Zn": 3.13, "Y–In": 3.17}, "neighbours": {"Y1": "4 Zn at 3.13 Å, 6 In (2 at 3.19 and 4 at 3.34 Å) and 3 Y (1 at 3.49 and 2 at 3.54 Å)", "Y2": "8 In (4 at 3.17 and 4 at 3.42 Å), 2 Zn at 3.25 Å and 3 Y (1 at 3.49 and 2 at 3.54 Å)", "Zn": "3 In (2 at 2.71 and 1 at 2.87 Å) and 6 Y (4 at 3.13 and 2 at 3.25 Å)", "In1": "1 Zn at 2.87 Å, 3 In (1 at 3.10 and 2 at 3.54 Å) and 8 Y (4 at 3.34 and 4 at 3.42 Å) [cuboctahedron]", "In2": "2 Zn at 2.71 Å (116° apart), 1 In at 3.10 Å and 6 Y (4 at 3.17 and 2 at 3.19 Å)"}, "shortest_distances_of_other_pairs_Å": {"Zn–Zn": 3.54}, "lowest_mixture_of_other_formulas": [{"formula": "YZnIn", "space_group": "P6_3mc", "share_of_atoms": 0.6, "formation_energy_eV_per_atom": -0.593, "structure_is_by_analogy": true}, {"formula": "YIn", "space_group": "Cmcm", "share_of_atoms": 0.4, "formation_energy_eV_per_atom": -0.621, "structure_is_by_analogy": true}], "energy_above_that_mixture_meV_per_atom": 58}, "structure": {"cell": {"a": 3.541, "b": 4.578, "c": 14.84}, "sites": [["Y", "2a", 0, 0, 0], ["Y", "2a", 0, 0, 0.2349], ["Zn", "2b", 0.5, 0, 0.4188], ["In", "2b", 0.5, 0, 0.6124], ["In", "2b", 0.5, 0, 0.8215]], "relaxed_in": "r²SCAN", "before_relaxation": {"source": "a calculated one from the Alexandria database", "space_group": "Amm2", "cell": {"a": 3.537, "b": 4.623, "c": 14.914}, "sites": [["Y", "2a", 0, 0, 0], ["Y", "2a", 0, 0, 0.2335], ["Zn", "2b", 0.5, 0, 0.4182], ["In", "2b", 0.5, 0, 0.6124], ["In", "2b", 0.5, 0, 0.8203]]}}, "notes_on_the_results": {"notes": ["The YIn in the mixture lies 17 meV per atom below a measured form, which is in space group Pm-3m (COD 1539397).", "The magnetic order is undecided, since a rougher run with opposed spins, which are slight within the atomic spheres, ended near or below parallel spins and wasn't followed up. DFT often gives a metal weak moments that the real one lacks, so this one's may not be real."]}, "run_times": {"relaxation_and_ground_state": ["The learned potential PET-MAD, first guess at the structure, which DFT may not use (5 atoms): 12 s on 4 vCPUs (AMD EPYC).", "r²SCAN single point, 12 runs: from 7 s (5 atoms, 270 k-points, light settings) to 56 s (5 atoms, 756 k-points, spin-polarised) on 4 vCPUs, summing to 5.7 min.", "r²SCAN single point, 2 runs (10 atoms, 144 k-points, spin-polarised, light settings): 10 to 16 s each on 16 vCPUs (Intel Xeon).", "r²SCAN relaxation (5 atoms, 320 k-points, 5 steps): 14 s on 4 vCPUs (AMD EPYC).", "r²SCAN relaxation, 2 runs (5 atoms, spin-polarised, 5 steps): 18 s (320 k-points) and 47 s (756 k-points) on 16 vCPUs (Intel Xeon).", "r²SCAN single point with band energies (5 atoms, 756 k-points, bands at 334 k-points, spin-polarised): 40 s on 16 vCPUs (Intel Xeon).", "Together these used 59 vCPU-minutes."]}}